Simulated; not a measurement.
{"subject": "A step of wet etching: the Si–Si bond of SiF₃–Si(SiH₃)(GeH₃)₂, attacked in water by HO₂⁻, as an oxidant, with 3 further water molecules", "context": "The cluster is a free molecule that stands for one site of SiGe, with no lattice to hold it. The etchant is met in the SC-1 clean. Clusters and etchants are crossed systematically, so this needn't be a workable etch, and one step's rate isn't a film's etch rate.", "cluster_smiles": "F[Si:1](F)(F)[Si:2]([SiH3])([GeH3])[GeH3]", "etchant_smiles": "[O-:3][OH:4]", "numbered_atoms": "1 is the centre, 2 leaves it, and 3 or an atom like it attacks, and parts from 4. Protons on N, O, S and halogens are free to move, so the names are of the starting forms.", "total_charge": -1, "method": {"search": "A learned potential (OrbMol-v2), with a correction for the solvent that we fitted to DFT, searched at random for the complexes, intermediates and saddles, with protons passing directly or by way of the other molecules. It kept only paths on which the named etchant breaks the named bond, though a water may bind the centre too, and which leave the cluster's other bonds whole. So an attack by another of the molecules, on another bond or on a capping group may be faster. Most of that search ran on a quicker network that we taught to copy the potential, which then refined the lowest. All structures are closed shells, so no path by way of radicals, or of the solid's own electrons and holes, was searched.", "structures_and_vibrations": "B3LYP-D4 in PySCF, in a C-PCM continuum of water with SMD's radii (but at least 2 Å for metals), then converged the lowest candidates, followed each saddle downhill to both its ends by relaxations in short steps, and gave the vibrations, by differences of its forces. Its basis is def2-SVP on H to F, and def2-TZVP on heavier atoms without the main groups' f functions, with diffuse functions on N, chalcogens and halogens. Every structure, vibration and energy here is from DFT or beyond. ", "energies": "Final energies are single points by PySCF, in the def2-TZVPD basis with density fitting, in SMD's continuum of water at 25 °C, with SMD18's radii for Br and I and at least 2 Å for each metal. Elements past Kr have def2's scalar-relativistic core potentials, and there is no other relativity, no spin–orbit coupling and no counterpoise correction. The second continuum is C-PCM, with 1.2 times the van der Waals radii (1.32 Å for H, and at least 2.4 Å for metals) and no surface tensions. The values in a vacuum are on the same structures. There most ions with two or more negative charges don't bind their last electrons, which only the basis holds in. CCSD(T) is a composite estimate of its basis limit in a vacuum, with ωB97M-V's solvation energy added: Hartree–Fock in quadruple zeta, MP2's correlation extrapolated from triple and quadruple zeta (both by PySCF), and Psi4's DLPNO-CCSD(T) less its local MP2 in triple zeta, with its normal cut-offs, but for a tight one on pairs and looser ones on triples. The bases are jun-cc-pV(n+d)Z for H, B to F and Al to Cl, cc-pwCVnZ for the d block, and aug-cc-pwCVnZ less its highest diffuse shell for the heavier p block, with core potentials from Cu on. The d block's outer cores and the heavier p block's d shells are correlated, and other cores are frozen. On 14 small reactions of ours, the local approximation was 0.014 eV (0.6% of their mean size) from canonical CCSD(T) on average, and at most 0.04 eV (3%), and bound every complex a little too weakly.", "charges_and_bond_orders": "Charges, Wiberg's bond orders (both in intrinsic atomic orbitals) and frontier levels are ωB97M-V's in SMD. Atoms are numbered by their lines in that point's own structure, and angles are in degrees.", "free_energies": "A free energy adds to each method's energy the zero-point and thermal terms of a rigid rotor and harmonic oscillator, with Grimme's free-rotor entropy for soft modes, at 1 mol/L. Each state is the lowest arrangement that was found for it, with no symmetry number or entropy of conformers, so values are for one bond. Changes of conformer and of hydrogen bonds, the moves of protons away from an intermediate's centre or within the reactants' and products' complexes, and a metal's uptake of water are all taken to be fast.", "barriers_and_rates": "The barrier is the largest rise in free energy along the path, from the separate reactants, their complex, or any intermediate that is reached before that rise's top. B3LYP-D4, with estimated thermal terms, judges which minima off the path are so reached. But where such a minimum seemed deep enough to raise the barrier, and its way in lay within about 30 kJ/mol of that top, ωB97M-V at 25 °C settles it for all methods. Every method's barrier is along the path that is lowest by ωB97M-V, which needn't be its own lowest. Rates are Eyring's, with no tunnelling or recrossing. The continuum is that of pure water at 25 °C at every temperature, which is a rough stand-in for a hot or concentrated bath, and its own entropy is counted in the energy. Bringing molecules together costs a gas's entropy here, so a barrier from the separate reactants probably grows too fast with temperature, by roughly 15 kJ/mol in 100 K, and these rates give no reliable activation energy."}, "known_errors": "These calculations missed their check against measurements, in every method. On 31 measured rates of molecules in water, ωB97M-V's barriers are 13 kJ/mol (17%) off on average, which is over a hundredfold in rate. It orders 49 of 53 clearly different pairs of molecules' rates rightly, but its differences are about as far off as the measured ones are large. Against 19 etch rates of Si, Ge and their compounds, each taken as one site's barrier, it's 27 kJ/mol (30%) off, and orders only 16 of 21 clear pairs rightly, so it doesn't predict selectivities. Its 22 activation energies are 30 kJ/mol (51%) too low on average. No molecule tested an oxidation, fluoride's attack on Si, or any bond of Si or Ge but Si–O, and nothing tested HfO₂, ZrO₂, a low-k film or any III–V compound but AlN. For Si–Si and Si–H bonds, ωB97M-V's barriers are 4 kJ/mol (5%) off on average against five etch rates of silicon, in baths with no oxidant. In our oxidations by peroxides, ωB97M-V is on average 14 kJ/mol (about 12% of the barrier) above CCSD(T) at 100 highest saddles whose O–O is over 1.7 Å, by up to 49, but on average level with it at 292 shorter ones. So a barrier with a long O–O is probably too high, and its choice between two mechanisms with unlike O–O lengths is unreliable. The products' complex is the lowest oxidised form that was found, which may lie further steps beyond the last saddle. In our own tests, three new searches in place of the one, with an earlier and less thorough way of following them up, moved 102 barriers by 4 kJ/mol (6%) on average, 13 of them by over 10, and by at most 26. Converging and vibrating the structures again in a triple-zeta basis on every atom moved 21 smaller cases' barriers by 1.2 kJ/mol (1.4%) on average, and by at most 4. The forces leave out the grid's response. Adding it, on a finer grid, moved 34 structures' free energies by 0.3 kJ/mol on average (0.4% of a typical barrier), and by at most 3.", "separate_reactants": {"about": "The zero of every level is the cluster alone at 1 mol/L, and the etchant together with its waters at 1 mol/L, each in the continuum. The etchant's waters are arranged as in a further search, for forms with fewer hydrogen bonds, whose softer vibrations lower the free energy. ", "cluster": {"centre": "Si2", "centre's_charge": 1.71, "centre's_neighbours": [{"atoms": "Si2–Si5", "group": "Si(Ge)(Ge)(Si), which leaves", "length_ang": 2.312, "bond_order": 0.93, "charge": -0.2}, {"atoms": "Si2–F1", "group": "F", "length_ang": 1.607, "bond_order": 0.65, "charge": -0.57, "hydrogen_bonds_accepted": 0, "angle_from_the_leaving_atom": 114}, {"atoms": "Si2–F3", "group": "F", "length_ang": 1.607, "bond_order": 0.65, "charge": -0.58, "hydrogen_bonds_accepted": 0, "angle_from_the_leaving_atom": 114}, {"atoms": "Si2–F4", "group": "F", "length_ang": 1.607, "bond_order": 0.65, "charge": -0.58, "hydrogen_bonds_accepted": 0, "angle_from_the_leaving_atom": 114}], "highest_filled_eV": -9.778, "lowest_empty_eV": 0.845, "imaginary_modes_counted_as_real_per_cm": ["30i"]}, "etchant_with_its_waters": {"molecules": "HO₂⁻ + 3 H₂O", "highest_filled_eV": -8.871, "imaginary_modes_counted_as_real_per_cm": ["54i"]}}, "mechanism": "oxidation in several steps", "lowest_path_found": [{"point": "the reactants' complex", "molecules": "Ge₂Si₃H₉F₃ + HO₂⁻ + 3 H₂O", "free_energy_at_25_C_kJ_per_mol": {"ωB97M-V": 29.7, "PBE0-D3(BJ)": 36.7, "r²SCAN-D4": 31.0, "LC-ωPBE-D3(BJ)": 36.0, "ωB97M-V in C-PCM": 32.1}, "energy_without_thermal_terms_by_ωB97M-V_kJ_per_mol": -34.5, "centre": "Si2", "centre's_charge": 1.68, "centre's_neighbours": [{"atoms": "Si2–Si5", "group": "Si(Ge)(Ge)(Si), which leaves", "length_ang": 2.322, "bond_order": 0.92, "charge": -0.17}, {"atoms": "Si2–F1", "group": "F", "length_ang": 1.613, "bond_order": 0.63, "charge": -0.57, "hydrogen_bonds_accepted": 0, "angle_from_the_leaving_atom": 119}, {"atoms": "Si2–F3", "group": "F", "length_ang": 1.628, "bond_order": 0.61, "charge": -0.59, "hydrogen_bonds_accepted": 0, "angle_from_the_leaving_atom": 106}, {"atoms": "Si2–F4", "group": "F", "length_ang": 1.606, "bond_order": 0.65, "charge": -0.57, "hydrogen_bonds_accepted": 0, "angle_from_the_leaving_atom": 120}], "imaginary_modes_counted_as_real_per_cm": ["23i"]}, {"point": "held point 1", "what": "No lower saddle was found for this part, in which Si2–O9 forms. In its place this is the structure relaxed with Si2–O9 held apart, from which DFT falls to the bonded side when it's let go.", "force_left_on_that_bond_eV_per_ang": 0.11, "free_energy_at_25_C_kJ_per_mol": {"ωB97M-V": 37.6, "PBE0-D3(BJ)": 42.9, "r²SCAN-D4": 36.1, "LC-ωPBE-D3(BJ)": 43.7, "ωB97M-V in C-PCM": 38.6}, "energy_without_thermal_terms_by_ωB97M-V_kJ_per_mol": -34.6, "centre": "Si2", "centre's_charge": 1.7, "centre's_neighbours": [{"atoms": "Si2–Si5", "group": "Si(Ge)(Ge)(Si), which leaves", "length_ang": 2.315, "bond_order": 0.93, "charge": -0.18}, {"atoms": "Si2–F1", "group": "F", "length_ang": 1.605, "bond_order": 0.65, "charge": -0.57, "hydrogen_bonds_accepted": 0, "angle_from_the_leaving_atom": 116}, {"atoms": "Si2–F3", "group": "F", "length_ang": 1.609, "bond_order": 0.64, "charge": -0.57, "hydrogen_bonds_accepted": 0, "angle_from_the_leaving_atom": 115}, {"atoms": "Si2–F4", "group": "F", "length_ang": 1.611, "bond_order": 0.64, "charge": -0.58, "hydrogen_bonds_accepted": 0, "angle_from_the_leaving_atom": 113}, {"atoms": "Si2–O9", "group": "O(O)", "length_ang": 3.366, "bond_order": 0, "charge": -0.57, "hydrogen_bonds_accepted": 2, "angle_from_the_leaving_atom": 67}]}, {"point": "intermediate 1", "what": "an adduct", "molecules": "Ge₂Si₃H₁₀O₂F₃⁻ + 3 H₂O", "free_energy_at_25_C_kJ_per_mol": {"ωB97M-V": -44.5, "PBE0-D3(BJ)": -38.5, "r²SCAN-D4": -47.8, "LC-ωPBE-D3(BJ)": -36.8, "ωB97M-V in C-PCM": -52.1}, "energy_without_thermal_terms_by_ωB97M-V_kJ_per_mol": -125.5, "centre": "Si2", "centre's_charge": 1.7, "centre's_neighbours": [{"atoms": "Si2–Si5", "group": "Si(Ge)(Ge)(Si), which leaves", "length_ang": 2.365, "bond_order": 0.82, "charge": -0.19}, {"atoms": "Si2–F1", "group": "F", "length_ang": 1.644, "bond_order": 0.59, "charge": -0.6, "hydrogen_bonds_accepted": 0, "angle_from_the_leaving_atom": 124}, {"atoms": "Si2–F3", "group": "F", "length_ang": 1.708, "bond_order": 0.5, "charge": -0.64, "hydrogen_bonds_accepted": 0, "angle_from_the_leaving_atom": 89}, {"atoms": "Si2–F4", "group": "F", "length_ang": 1.648, "bond_order": 0.59, "charge": -0.61, "hydrogen_bonds_accepted": 0, "angle_from_the_leaving_atom": 127}, {"atoms": "Si2–O9", "group": "O(O)", "length_ang": 1.766, "bond_order": 0.55, "charge": -0.56, "hydrogen_bonds_accepted": 1, "angle_from_the_leaving_atom": 85}], "imaginary_modes_counted_as_real_per_cm": ["16i"]}, {"point": "saddle 1", "what": "Between the two ends of its descents, Si5–O9 forms, Si2–Si5 breaks, O9–O10 breaks and H28 moves from O13 to O10.", "unstable_mode_per_cm": "436i", "that_mode_mostly_changes": ["O9–O10", "Si5–O9"], "free_energy_at_25_C_kJ_per_mol": {"ωB97M-V": -5.1, "PBE0-D3(BJ)": -15.1, "r²SCAN-D4": -51.8, "LC-ωPBE-D3(BJ)": 21.7, "ωB97M-V in C-PCM": -15.0}, "energy_without_thermal_terms_by_ωB97M-V_kJ_per_mol": -81.7, "centre": "Si2", "centre's_charge": 1.81, "centre's_neighbours": [{"atoms": "Si2–Si5", "group": "Si(Ge)(Ge)(Si), which leaves", "length_ang": 2.483, "bond_order": 0.57, "charge": -0.13}, {"atoms": "Si2–F1", "group": "F", "length_ang": 1.64, "bond_order": 0.58, "charge": -0.6, "hydrogen_bonds_accepted": 0, "angle_from_the_leaving_atom": 93}, {"atoms": "Si2–F3", "group": "F", "length_ang": 1.65, "bond_order": 0.57, "charge": -0.61, "hydrogen_bonds_accepted": 0, "angle_from_the_leaving_atom": 168}, {"atoms": "Si2–F4", "group": "F", "length_ang": 1.639, "bond_order": 0.58, "charge": -0.6, "hydrogen_bonds_accepted": 0, "angle_from_the_leaving_atom": 93}, {"atoms": "Si2–O9", "group": "O(O)", "length_ang": 1.668, "bond_order": 0.73, "charge": -0.61, "hydrogen_bonds_accepted": 0, "angle_from_the_leaving_atom": 71}], "other_changing_bonds": [{"atoms": "Si5–O9", "length_ang": 2.491, "bond_order": 0.18}, {"atoms": "O9–O10", "length_ang": 1.67, "bond_order": 0.74}]}, {"point": "the products' complex", "molecules": "Ge₂Si₃H₁₀O₂F₃⁻ + 3 H₂O", "free_energy_at_25_C_kJ_per_mol": {"ωB97M-V": -563.7, "PBE0-D3(BJ)": -532.3, "r²SCAN-D4": -550.2, "LC-ωPBE-D3(BJ)": -551.3, "ωB97M-V in C-PCM": -570.1}, "energy_without_thermal_terms_by_ωB97M-V_kJ_per_mol": -650.6, "centre": "Si2", "centre's_charge": 1.99, "centre's_neighbours": [{"atoms": "Si2–Si5", "group": "Si(Ge)(Ge)(O)(Si), which leaves", "length_ang": 3.083, "bond_order": 0, "charge": 0.6}, {"atoms": "Si2–F1", "group": "F", "length_ang": 1.709, "bond_order": 0.49, "charge": -0.63, "hydrogen_bonds_accepted": 1}, {"atoms": "Si2–F3", "group": "F", "length_ang": 1.641, "bond_order": 0.59, "charge": -0.6, "hydrogen_bonds_accepted": 0}, {"atoms": "Si2–F4", "group": "F", "length_ang": 1.716, "bond_order": 0.49, "charge": -0.64, "hydrogen_bonds_accepted": 0}, {"atoms": "Si2–O9", "group": "O(Si)", "length_ang": 1.653, "bond_order": 0.69, "charge": -1.0, "hydrogen_bonds_accepted": 0}, {"atoms": "Si2–O11", "group": "OH", "length_ang": 1.676, "bond_order": 0.68, "charge": -0.88, "hydrogen_bonds_accepted": 1}]}], "barrier": {"at_25_C_kJ_per_mol": {"ωB97M-V": 39.4, "PBE0-D3(BJ)": 42.9, "r²SCAN-D4": 36.1, "LC-ωPBE-D3(BJ)": 58.5, "ωB97M-V in C-PCM": 38.6}, "range_over_the_methods_kJ_per_mol": 22.4, "that_range_as_percent_of_ωB97M-V's_barrier": 57, "by_ωB97M-V_it_runs": "from intermediate 1 to saddle 1", "its_parts_by_ωB97M-V_kJ_per_mol": {"energy_in_a_vacuum": 8.3, "the_continuum": 35.6, "zero_point_energy": -5.0, "thermal_enthalpy": -0.5, "minus_T_times_entropy": 1.1}, "the_same_rise_by_the_structures'_B3LYP-D4_kJ_per_mol": 23.2}, "rates": [{"celsius": 25, "barrier_by_ωB97M-V_kJ_per_mol": 39.4, "log10_of_the_rate_per_second_with_1_mol_per_L_of_etchant": {"ωB97M-V": 5.9, "PBE0-D3(BJ)": 5.3, "r²SCAN-D4": 6.5, "LC-ωPBE-D3(BJ)": 2.5, "ωB97M-V in C-PCM": 6.0}}, {"celsius": 80, "barrier_by_ωB97M-V_kJ_per_mol": 49.3, "log10_of_the_rate_per_second_with_1_mol_per_L_of_etchant": {"ωB97M-V": 5.6, "PBE0-D3(BJ)": 4.8, "r²SCAN-D4": 5.8, "LC-ωPBE-D3(BJ)": 4.2, "ωB97M-V in C-PCM": 5.4}}], "another_path": {"mechanism": "oxidation in several steps", "points": ["the reactants' complex", {"point": "held point 2", "what": "No lower saddle was found for this part, in which Si2–O11 forms. In its place this is the structure relaxed with Si2–O11 held apart, from which DFT falls to the bonded side when it's let go.", "force_left_on_that_bond_eV_per_ang": 0.04, "free_energy_at_25_C_kJ_per_mol": {"ωB97M-V": 47.8, "PBE0-D3(BJ)": 50.6, "r²SCAN-D4": 45.0, "LC-ωPBE-D3(BJ)": 54.1, "ωB97M-V in C-PCM": 55.5}, "energy_without_thermal_terms_by_ωB97M-V_kJ_per_mol": -27.0, "centre": "Si2", "centre's_charge": 1.7, "centre's_neighbours": [{"atoms": "Si2–Si5", "group": "Si(Ge)(Ge)(Si), which leaves", "length_ang": 2.314, "bond_order": 0.93, "charge": -0.2}, {"atoms": "Si2–F1", "group": "F", "length_ang": 1.608, "bond_order": 0.63, "charge": -0.56, "hydrogen_bonds_accepted": 1, "angle_from_the_leaving_atom": 116}, {"atoms": "Si2–F3", "group": "F", "length_ang": 1.603, "bond_order": 0.65, "charge": -0.57, "hydrogen_bonds_accepted": 0, "angle_from_the_leaving_atom": 117}, {"atoms": "Si2–F4", "group": "F", "length_ang": 1.611, "bond_order": 0.64, "charge": -0.58, "hydrogen_bonds_accepted": 0, "angle_from_the_leaving_atom": 110}, {"atoms": "Si2–O11", "group": "OH₂", "length_ang": 3.369, "bond_order": 0.03, "charge": -0.85, "hydrogen_bonds_accepted": 0, "angle_from_the_leaving_atom": 85}]}, {"point": "intermediate 2", "what": "an adduct", "molecules": "Ge₂Si₃H₁₁OF₃ + HO₂⁻ + 2 H₂O", "free_energy_at_25_C_kJ_per_mol": {"ωB97M-V": 29.5, "PBE0-D3(BJ)": 27.5, "r²SCAN-D4": 18.8, "LC-ωPBE-D3(BJ)": 30.4, "ωB97M-V in C-PCM": 28.1}, "energy_without_thermal_terms_by_ωB97M-V_kJ_per_mol": -54.2, "centre": "Si2", "centre's_charge": 1.68, "centre's_neighbours": [{"atoms": "Si2–Si5", "group": "Si(Ge)(Ge)(Si), which leaves", "length_ang": 2.342, "bond_order": 0.88, "charge": -0.19}, {"atoms": "Si2–F1", "group": "F", "length_ang": 1.651, "bond_order": 0.58, "charge": -0.58, "hydrogen_bonds_accepted": 1, "angle_from_the_leaving_atom": 122}, {"atoms": "Si2–F3", "group": "F", "length_ang": 1.636, "bond_order": 0.6, "charge": -0.59, "hydrogen_bonds_accepted": 0, "angle_from_the_leaving_atom": 126}, {"atoms": "Si2–F4", "group": "F", "length_ang": 1.692, "bond_order": 0.52, "charge": -0.63, "hydrogen_bonds_accepted": 0, "angle_from_the_leaving_atom": 92}, {"atoms": "Si2–O11", "group": "OH₂", "length_ang": 1.876, "bond_order": 0.44, "charge": -0.74, "hydrogen_bonds_accepted": 0, "angle_from_the_leaving_atom": 91}]}, {"point": "saddle 2", "what": "Between the two ends of its descents, H27 moves from O13 to O9 and H28 moves from O11 to O13.", "unstable_mode_per_cm": "688i", "that_mode_mostly_changes": ["O13–H28", "O9–H27", "O11–H28", "O13–H27"], "free_energy_at_25_C_kJ_per_mol": {"ωB97M-V": 22.6, "PBE0-D3(BJ)": 17.6, "r²SCAN-D4": 7.1, "LC-ωPBE-D3(BJ)": 21.0, "ωB97M-V in C-PCM": 19.7}, "energy_without_thermal_terms_by_ωB97M-V_kJ_per_mol": -50.6, "note": "By ωB97M-V, with the thermal terms, it lies under a neighbouring minimum, and so is no barrier from that side.", "centre": "Si2", "centre's_charge": 1.68, "centre's_neighbours": [{"atoms": "Si2–Si5", "group": "Si(Ge)(Ge)(Si), which leaves", "length_ang": 2.346, "bond_order": 0.87, "charge": -0.19}, {"atoms": "Si2–F1", "group": "F", "length_ang": 1.658, "bond_order": 0.57, "charge": -0.58, "hydrogen_bonds_accepted": 1, "angle_from_the_leaving_atom": 123}, {"atoms": "Si2–F3", "group": "F", "length_ang": 1.641, "bond_order": 0.6, "charge": -0.6, "hydrogen_bonds_accepted": 0, "angle_from_the_leaving_atom": 126}, {"atoms": "Si2–F4", "group": "F", "length_ang": 1.702, "bond_order": 0.51, "charge": -0.64, "hydrogen_bonds_accepted": 0, "angle_from_the_leaving_atom": 91}, {"atoms": "Si2–O11", "group": "OH₂", "length_ang": 1.829, "bond_order": 0.48, "charge": -0.78, "hydrogen_bonds_accepted": 0, "angle_from_the_leaving_atom": 91}], "other_changing_bonds": [{"atoms": "O9–H27", "length_ang": 1.326, "bond_order": 0.33}, {"atoms": "O11–H28", "length_ang": 1.132, "bond_order": 0.5}, {"atoms": "O13–H27", "length_ang": 1.121, "bond_order": 0.52}, {"atoms": "O13–H28", "length_ang": 1.309, "bond_order": 0.34}]}, {"point": "intermediate 3", "what": "an adduct", "molecules": "Ge₂Si₃H₁₀OF₃⁻ + H₂O₂ + 2 H₂O", "free_energy_at_25_C_kJ_per_mol": {"ωB97M-V": -48.5, "PBE0-D3(BJ)": -42.5, "r²SCAN-D4": -47.3, "LC-ωPBE-D3(BJ)": -44.3, "ωB97M-V in C-PCM": -62.1}, "energy_without_thermal_terms_by_ωB97M-V_kJ_per_mol": -130.2, "centre": "Si2", "centre's_charge": 1.67, "centre's_neighbours": [{"atoms": "Si2–Si5", "group": "Si(Ge)(Ge)(Si), which leaves", "length_ang": 2.347, "bond_order": 0.85, "charge": -0.18}, {"atoms": "Si2–F1", "group": "F", "length_ang": 1.709, "bond_order": 0.49, "charge": -0.65, "hydrogen_bonds_accepted": 0, "angle_from_the_leaving_atom": 93}, {"atoms": "Si2–F3", "group": "F", "length_ang": 1.778, "bond_order": 0.43, "charge": -0.63, "hydrogen_bonds_accepted": 1, "angle_from_the_leaving_atom": 87}, {"atoms": "Si2–F4", "group": "F", "length_ang": 1.651, "bond_order": 0.58, "charge": -0.61, "hydrogen_bonds_accepted": 0, "angle_from_the_leaving_atom": 120}, {"atoms": "Si2–O12", "group": "OH", "length_ang": 1.672, "bond_order": 0.71, "charge": -0.89, "hydrogen_bonds_accepted": 1, "angle_from_the_leaving_atom": 124}]}, {"point": "saddle 3", "what": "Between the two ends of its descents, Si2–O10 forms, H23 moves from O10 to O12, H24 moves from O13 to O11 and H26 moves from O12 to O13.", "unstable_mode_per_cm": "677i", "that_mode_mostly_changes": ["O13–H26", "O12–H26"], "free_energy_at_25_C_kJ_per_mol": {"ωB97M-V": 4.8, "PBE0-D3(BJ)": 11.5, "r²SCAN-D4": -8.6, "LC-ωPBE-D3(BJ)": 11.0, "ωB97M-V in C-PCM": -5.7}, "energy_without_thermal_terms_by_ωB97M-V_kJ_per_mol": -72.3, "centre": "Si2", "centre's_charge": 1.68, "centre's_neighbours": [{"atoms": "Si2–Si5", "group": "Si(Ge)(Ge)(Si), which leaves", "length_ang": 2.421, "bond_order": 0.73, "charge": -0.16}, {"atoms": "Si2–F1", "group": "F", "length_ang": 1.709, "bond_order": 0.48, "charge": -0.65, "hydrogen_bonds_accepted": 0, "angle_from_the_leaving_atom": 91}, {"atoms": "Si2–F3", "group": "F", "length_ang": 1.711, "bond_order": 0.5, "charge": -0.65, "hydrogen_bonds_accepted": 0, "angle_from_the_leaving_atom": 92}, {"atoms": "Si2–F4", "group": "F", "length_ang": 1.744, "bond_order": 0.46, "charge": -0.64, "hydrogen_bonds_accepted": 1, "angle_from_the_leaving_atom": 91}, {"atoms": "Si2–O10", "group": "O(O)", "length_ang": 1.894, "bond_order": 0.43, "charge": -0.51, "hydrogen_bonds_accepted": 1, "angle_from_the_leaving_atom": 85}, {"atoms": "Si2–O11", "group": "OH", "length_ang": 1.77, "bond_order": 0.56, "charge": -0.85, "hydrogen_bonds_accepted": 1, "angle_from_the_leaving_atom": 176}], "other_changing_bonds": [{"atoms": "O10–H23", "length_ang": 1.486, "bond_order": 0.21}, {"atoms": "O11–H24", "length_ang": 1.488, "bond_order": 0.21}, {"atoms": "O12–H23", "length_ang": 1.043, "bond_order": 0.63}, {"atoms": "O12–H26", "length_ang": 1.191, "bond_order": 0.44}, {"atoms": "O13–H24", "length_ang": 1.043, "bond_order": 0.63}, {"atoms": "O13–H26", "length_ang": 1.228, "bond_order": 0.4}], "other_imaginary_modes_counted_as_real_per_cm": ["8i"]}, {"point": "intermediate 4", "what": "an adduct", "molecules": "Ge₂Si₃H₁₂O₃F₃⁻ + 2 H₂O", "free_energy_at_25_C_kJ_per_mol": {"ωB97M-V": -29.7, "PBE0-D3(BJ)": -17.6, "r²SCAN-D4": -31.7, "LC-ωPBE-D3(BJ)": -18.1, "ωB97M-V in C-PCM": -33.6}, "energy_without_thermal_terms_by_ωB97M-V_kJ_per_mol": -117.7, "centre": "Si2", "centre's_charge": 1.69, "centre's_neighbours": [{"atoms": "Si2–Si5", "group": "Si(Ge)(Ge)(Si), which leaves", "length_ang": 2.417, "bond_order": 0.73, "charge": -0.17}, {"atoms": "Si2–F1", "group": "F", "length_ang": 1.706, "bond_order": 0.5, "charge": -0.62, "hydrogen_bonds_accepted": 1, "angle_from_the_leaving_atom": 173}, {"atoms": "Si2–F3", "group": "F", "length_ang": 1.703, "bond_order": 0.51, "charge": -0.64, "hydrogen_bonds_accepted": 0, "angle_from_the_leaving_atom": 92}, {"atoms": "Si2–F4", "group": "F", "length_ang": 1.695, "bond_order": 0.5, "charge": -0.64, "hydrogen_bonds_accepted": 0, "angle_from_the_leaving_atom": 95}, {"atoms": "Si2–O9", "group": "O(O)", "length_ang": 1.784, "bond_order": 0.55, "charge": -0.58, "hydrogen_bonds_accepted": 0, "angle_from_the_leaving_atom": 82}, {"atoms": "Si2–O11", "group": "OH₂", "length_ang": 1.961, "bond_order": 0.36, "charge": -0.71, "hydrogen_bonds_accepted": 0, "angle_from_the_leaving_atom": 93}], "imaginary_modes_counted_as_real_per_cm": ["27i"]}, {"point": "saddle 4", "what": "Between the two ends of its descents, Si2–O13 breaks.", "unstable_mode_per_cm": "54i", "that_mode_mostly_changes": ["Si2–O13"], "free_energy_at_25_C_kJ_per_mol": {"ωB97M-V": -24.3, "PBE0-D3(BJ)": -12.2, "r²SCAN-D4": -26.8, "LC-ωPBE-D3(BJ)": -11.3, "ωB97M-V in C-PCM": -34.1}, "energy_without_thermal_terms_by_ωB97M-V_kJ_per_mol": -105.6, "centre": "Si2", "centre's_charge": 1.68, "centre's_neighbours": [{"atoms": "Si2–Si5", "group": "Si(Ge)(Ge)(Si), which leaves", "length_ang": 2.38, "bond_order": 0.8, "charge": -0.15}, {"atoms": "Si2–F1", "group": "F", "length_ang": 1.673, "bond_order": 0.55, "charge": -0.6, "hydrogen_bonds_accepted": 0, "angle_from_the_leaving_atom": 151}, {"atoms": "Si2–F3", "group": "F", "length_ang": 1.689, "bond_order": 0.52, "charge": -0.63, "hydrogen_bonds_accepted": 0, "angle_from_the_leaving_atom": 91}, {"atoms": "Si2–F4", "group": "F", "length_ang": 1.649, "bond_order": 0.57, "charge": -0.61, "hydrogen_bonds_accepted": 0, "angle_from_the_leaving_atom": 109}, {"atoms": "Si2–O10", "group": "O(O)", "length_ang": 1.754, "bond_order": 0.59, "charge": -0.57, "hydrogen_bonds_accepted": 0, "angle_from_the_leaving_atom": 83}, {"atoms": "Si2–O13", "group": "OH₂", "length_ang": 2.896, "bond_order": 0.06, "charge": -0.81, "hydrogen_bonds_accepted": 0, "angle_from_the_leaving_atom": 79}], "other_imaginary_modes_counted_as_real_per_cm": ["21i"]}, "intermediate 1", "saddle 1", "the products' complex"], "barrier_at_25_C_kJ_per_mol": {"ωB97M-V": 53.3, "PBE0-D3(BJ)": 54.0, "r²SCAN-D4": 45.0, "LC-ωPBE-D3(BJ)": 66.0, "ωB97M-V in C-PCM": 56.4}}, "other_minima": [{"point": "intermediate 5", "what": "an adduct", "molecules": "Ge₂Si₃H₁₀O₂F₃⁻ + 3 H₂O", "free_energy_at_25_C_kJ_per_mol": {"ωB97M-V": 18.6, "PBE0-D3(BJ)": 26.4, "r²SCAN-D4": 17.1, "LC-ωPBE-D3(BJ)": 24.6, "ωB97M-V in C-PCM": 12.6}, "energy_without_thermal_terms_by_ωB97M-V_kJ_per_mol": -63.5, "centre": "Si2", "centre's_charge": 1.68, "centre's_neighbours": [{"atoms": "Si2–Si5", "group": "Si(Ge)(Ge)(Si), which leaves", "length_ang": 2.344, "bond_order": 0.87, "charge": -0.16}, {"atoms": "Si2–F1", "group": "F", "length_ang": 1.634, "bond_order": 0.6, "charge": -0.59, "hydrogen_bonds_accepted": 0, "angle_from_the_leaving_atom": 120}, {"atoms": "Si2–F3", "group": "F", "length_ang": 1.682, "bond_order": 0.54, "charge": -0.63, "hydrogen_bonds_accepted": 0, "angle_from_the_leaving_atom": 96}, {"atoms": "Si2–F4", "group": "F", "length_ang": 1.64, "bond_order": 0.59, "charge": -0.6, "hydrogen_bonds_accepted": 0, "angle_from_the_leaving_atom": 126}, {"atoms": "Si2–O9", "group": "OH(O)", "length_ang": 1.934, "bond_order": 0.38, "charge": -0.41, "hydrogen_bonds_accepted": 0, "angle_from_the_leaving_atom": 91}]}], "net_reaction": {"about": "That bond's reaction with the neutral reagent, between separate molecules in the continuum with no explicit water, each at 1 mol/L but for water, which is pure. The path's own products may differ from these, as by taking up water. Against eight measured equilibria, ωB97M-V's net reactions are 28 kJ/mol (109%) too favourable for the four in which HF replaces a borate's OH, and 6 (47%) off on average for the rest.", "smiles": "F[Si](F)(F)[Si]([SiH3])([GeH3])[GeH3] + OO >> F[Si](F)(F)O[Si]([SiH3])([GeH3])[GeH3] + O", "free_energy_at_25_C_kJ_per_mol": {"ωB97M-V": -499.6, "PBE0-D3(BJ)": -476.7, "r²SCAN-D4": -491.9, "LC-ωPBE-D3(BJ)": -489.9, "CCSD(T)": -513.4, "ωB97M-V in C-PCM": -503.7}, "energy_without_thermal_terms_by_ωB97M-V_kJ_per_mol": -513.7}, "other_saddles_or_held_points": {"about": "These are the structures' own B3LYP-D4 energies, with no thermal terms, above the reactants' complex. None is on the paths above.", "list": [{"between": ["the products' complex", "intermediate 4"], "is_a_saddle": true, "energy_kJ_per_mol": -50.2, "changing_bonds_ang": ["Si–Si 2.48", "Si–O 2.47", "O–O 1.67"]}, {"between": ["intermediate 5", "intermediate 1"], "is_a_saddle": true, "energy_kJ_per_mol": 4.8, "changing_bonds_ang": ["O–H 1.43", "O–H 1.44", "O–H 1.06", "O–H 1.11", "O–H 1.35", "O–H 1.07"]}, {"between": ["the reactants' complex", "intermediate 5"], "is_a_saddle": false, "energy_kJ_per_mol": 8.0, "changing_bonds_ang": ["Si–O 3.37"]}]}, "starts_in_the_search": 7235, "series": ["SiF₃ bound to a larger piece of Si or SiGe, in which what changes is the group that leaves", "SiF₃–Si(SiH₃)(GeH₃)₂ with each etchant"], "structures_ang": {"the separate cluster": ["F -1.769 -1.882 -1.899", "Si -1.074 -0.434 -1.874", "F -0.157 -0.409 -3.194", "F -2.270 0.589 -2.202", "Si 0.058 0.033 0.086", "Si 0.587 2.317 -0.001", "Ge 2.007 -1.364 0.106", "Ge -1.454 -0.488 1.874", "H 1.434 2.602 -1.187", "H 1.330 2.685 1.231", "H -0.657 3.124 -0.083", "H 2.781 -1.103 1.412", "H 2.906 -1.032 -1.099", "H 1.586 -2.843 0.046", "H -1.766 -1.995 1.861", "H -0.783 -0.113 3.208", "H -2.760 0.312 1.714"], "the reactants' complex": ["F 0.199 -0.570 2.671", "Si 0.419 0.724 1.735", "F 1.244 1.674 2.768", "F -0.975 1.520 1.664", "Si 1.739 0.514 -0.163", "Si 0.454 0.936 -2.077", "Ge 3.547 2.067 0.068", "Ge 2.564 -1.734 -0.147", "O -0.979 -0.775 0.148", "O -2.425 -0.893 0.299", "O -2.739 -1.489 2.854", "O -3.495 1.382 -0.557", "O -3.111 -2.114 -1.943", "H -0.019 -0.323 -2.701", "H 1.298 1.657 -3.069", "H -0.709 1.800 -1.754", "H 4.365 1.757 1.337", "H 4.474 1.963 -1.159", "H 3.013 3.510 0.162", "H 3.451 -1.967 -1.385", "H 3.398 -1.989 1.124", "H 1.385 -2.727 -0.179", "H -0.679 -1.700 0.153", "H -1.865 -1.319 3.234", "H -2.629 -1.260 1.880", "H -3.047 0.543 -0.235", "H -2.805 1.856 -1.042", "H -2.861 -1.640 -1.091", "H -3.213 -1.407 -2.596"], "held point 1": ["F 0.393 -2.265 0.491", "Si 0.485 -1.678 -0.999", "F -0.952 -1.999 -1.648", "F 1.476 -2.705 -1.748", "Si 1.163 0.527 -1.196", "Si 2.907 0.460 -2.766", "Ge -0.665 1.806 -2.068", "Ge 1.976 1.275 0.927", "O -1.173 0.396 1.070", "O -1.765 1.705 1.340", "O -0.583 -0.606 3.360", "O -3.134 -1.179 0.465", "O -2.317 -2.709 2.683", "H 2.440 -0.128 -4.049", "H 4.048 -0.350 -2.261", "H 3.388 1.842 -3.027", "H -0.392 2.133 -3.552", "H -1.993 1.038 -1.964", "H -0.773 3.130 -1.288", "H 2.039 0.120 1.941", "H 1.086 2.407 1.472", "H 3.405 1.836 0.741", "H -1.043 2.315 1.110", "H 0.371 -0.767 3.348", "H -0.787 -0.174 2.451", "H -2.898 -1.578 -0.385", "H -2.377 -0.523 0.665", "H -2.671 -2.274 1.874", "H -1.657 -2.056 3.010"], "intermediate 1": ["F -1.855 -2.806 0.411", "Si -1.123 -1.555 1.188", "F -2.471 -1.373 2.222", "F -0.235 -2.148 2.444", "Si -1.353 0.708 0.543", "Si -3.636 1.223 0.463", "Ge -0.391 2.123 2.216", "Ge -0.364 1.251 -1.565", "O 0.273 -1.555 0.106", "O 0.966 -2.841 -0.053", "O 3.607 -0.331 -1.713", "O 2.557 -0.230 0.810", "O 1.843 -2.256 -2.548", "H -3.862 2.552 -0.171", "H -4.389 0.214 -0.332", "H -4.232 1.267 1.826", "H -0.805 3.598 2.010", "H -0.845 1.700 3.630", "H 1.153 2.071 2.183", "H -0.643 0.152 -2.615", "H -0.932 2.578 -2.123", "H 1.166 1.417 -1.455", "H 1.292 -2.726 -0.987", "H 1.101 -1.797 -2.971", "H 3.413 0.510 -2.155", "H 1.687 -0.654 0.610", "H 3.266 -0.213 -0.789", "H 2.329 0.656 1.132", "H 2.484 -1.536 -2.315"], "saddle 1": ["F 0.446 0.713 -3.320", "Si 0.930 0.015 -1.917", "F 2.531 0.097 -2.307", "F 0.863 -1.614 -2.082", "Si -1.337 0.143 -0.913", "Si -2.063 2.326 -0.509", "Ge -2.823 -0.842 -2.523", "Ge -1.570 -1.105 1.111", "O 1.021 0.794 -0.444", "O 2.473 1.344 0.171", "O 1.904 -1.276 2.932", "O 3.511 -1.165 0.703", "O 1.289 1.395 2.622", "H -1.353 2.905 0.664", "H -1.789 3.205 -1.681", "H -3.525 2.402 -0.230", "H -4.284 -0.876 -2.014", "H -2.415 -2.299 -2.842", "H -2.817 -0.061 -3.857", "H -1.278 -0.231 2.352", "H -0.584 -2.297 1.149", "H -2.993 -1.684 1.288", "H 2.913 0.464 0.289", "H 1.099 -1.778 2.733", "H 1.624 -0.327 2.887", "H 2.938 -1.313 1.497", "H 3.238 -1.842 0.067", "H 1.715 1.465 1.728", "H 0.337 1.440 2.445"], "the products' complex": ["F 1.203 -1.827 1.948", "Si 1.922 -0.992 0.642", "F 3.266 -0.790 1.562", "F 2.734 -0.206 -0.650", "Si 0.202 1.407 -0.249", "Si -1.512 2.487 0.935", "Ge 1.950 2.976 -0.734", "Ge -0.654 0.534 -2.312", "O 0.750 0.172 0.712", "O -1.301 -1.057 2.936", "O 1.720 -2.368 -0.295", "O -0.855 -3.285 -0.624", "O -2.630 -1.542 0.532", "H -1.978 3.665 0.153", "H -1.030 2.967 2.259", "H -2.677 1.591 1.161", "H 2.713 2.625 -2.030", "H 2.973 3.017 0.424", "H 1.379 4.403 -0.907", "H -2.006 -0.192 -2.131", "H -0.874 1.679 -3.326", "H 0.339 -0.470 -2.937", "H -0.389 -1.262 2.654", "H 0.077 -2.994 -0.476", "H 2.075 -2.277 -1.192", "H -1.994 -2.161 0.094", "H -0.915 -4.155 -0.201", "H -2.667 -0.773 -0.058", "H -1.822 -1.174 2.108"], "held point 2": ["F -0.891 0.872 1.451", "Si -0.608 -0.709 1.527", "F -2.029 -1.418 1.307", "F -0.315 -0.943 3.094", "Si 1.170 -1.487 0.266", "Si 0.595 -1.986 -1.949", "Ge 2.881 0.181 0.463", "Ge 1.877 -3.477 1.407", "O -1.643 3.645 -0.350", "O -0.986 3.792 0.954", "O -1.981 0.106 -1.439", "O -3.550 1.927 0.022", "O -0.077 2.119 -1.745", "H 0.482 -0.767 -2.782", "H 1.701 -2.825 -2.483", "H -0.662 -2.771 -2.003", "H 4.189 -0.379 -0.128", "H 3.097 0.522 1.950", "H 2.499 1.465 -0.297", "H 2.333 -3.129 2.837", "H 0.727 -4.500 1.477", "H 3.057 -4.095 0.633", "H -0.865 2.871 1.242", "H -2.623 0.647 -0.928", "H -4.345 2.270 -0.411", "H -2.836 2.646 -0.115", "H -0.652 2.753 -1.186", "H -1.249 0.742 -1.609", "H 0.703 1.929 -1.203"], "intermediate 2": ["F -0.715 1.109 1.776", "Si -0.760 -0.457 1.257", "F -2.231 -1.142 1.465", "F -0.249 -0.992 2.778", "Si 1.068 -1.454 0.183", "Si 0.667 -1.938 -2.071", "Ge 2.896 0.084 0.362", "Ge 1.683 -3.458 1.333", "O -1.832 3.636 -0.476", "O -1.351 3.788 0.901", "O -1.432 0.169 -0.379", "O -3.489 1.701 -0.218", "O -0.134 2.047 -1.543", "H 0.505 -0.702 -2.880", "H 1.807 -2.712 -2.634", "H -0.564 -2.761 -2.223", "H 4.189 -0.536 -0.209", "H 3.146 0.446 1.841", "H 2.615 1.392 -0.410", "H 2.248 -3.142 2.734", "H 0.467 -4.393 1.505", "H 2.765 -4.225 0.541", "H -1.138 2.873 1.169", "H -2.327 0.669 -0.320", "H -4.086 1.670 -0.980", "H -2.896 2.538 -0.352", "H -0.759 2.764 -1.136", "H -0.830 0.843 -0.871", "H 0.738 2.182 -1.142"], "saddle 2": ["F -0.802 1.087 1.809", "Si -0.811 -0.467 1.231", "F -2.269 -1.188 1.447", "F -0.290 -1.022 2.753", "Si 1.050 -1.442 0.185", "Si 0.690 -1.943 -2.072", "Ge 2.862 0.115 0.363", "Ge 1.701 -3.433 1.337", "O -1.672 3.615 -0.505", "O -1.144 3.763 0.848", "O -1.435 0.161 -0.370", "O -3.530 1.774 -0.190", "O -0.220 1.933 -1.514", "H 0.532 -0.715 -2.895", "H 1.841 -2.714 -2.617", "H -0.533 -2.775 -2.240", "H 4.169 -0.493 -0.193", "H 3.101 0.498 1.839", "H 2.576 1.413 -0.424", "H 2.256 -3.110 2.740", "H 0.505 -4.394 1.506", "H 2.801 -4.182 0.552", "H -1.074 2.841 1.167", "H -2.321 0.634 -0.311", "H -4.139 1.781 -0.943", "H -2.903 2.554 -0.337", "H -0.830 2.766 -1.077", "H -0.801 0.926 -0.912", "H 0.686 2.018 -1.177"], "intermediate 3": ["F 1.451 -1.146 -1.363", "Si 0.104 -0.594 -0.469", "F -1.329 -0.077 0.449", "F -0.797 -1.853 -1.041", "Si 1.225 -0.771 1.585", "Si 0.173 -2.378 2.922", "Ge 3.524 -1.377 1.353", "Ge 1.094 1.318 2.742", "O -3.154 1.713 -0.298", "O -2.236 2.442 -1.142", "O -0.428 0.552 -4.090", "O 0.048 0.796 -1.398", "O -2.863 1.713 -3.629", "H 0.186 -3.713 2.262", "H 0.856 -2.522 4.237", "H -1.247 -2.015 3.184", "H 4.239 -1.446 2.723", "H 4.289 -0.353 0.484", "H 3.676 -2.761 0.683", "H -0.369 1.683 3.078", "H 1.886 1.282 4.068", "H 1.677 2.463 1.884", "H -2.532 2.181 -2.065", "H -0.455 -0.390 -4.317", "H -0.156 0.579 -3.140", "H -0.686 1.418 -1.202", "H -2.578 0.982 0.033", "H -3.564 1.044 -3.655", "H -2.033 1.231 -3.878"], "saddle 3": ["F 0.578 -1.747 0.252", "Si 1.051 -0.312 -0.546", "F 2.627 -0.347 0.118", "F 1.418 1.118 -1.475", "Si 0.218 1.047 1.275", "Si -0.642 3.114 0.591", "Ge -1.578 0.018 2.477", "Ge 1.825 1.595 2.966", "O -0.853 0.367 -2.535", "O -0.722 -0.199 -1.201", "O 1.547 -1.308 -1.922", "O -1.872 -2.397 -1.644", "O 0.150 -3.304 -2.592", "H -1.687 2.957 -0.463", "H -1.274 3.895 1.695", "H 0.416 3.992 0.011", "H -2.735 -0.415 1.539", "H -2.223 0.920 3.562", "H -1.121 -1.269 3.212", "H 3.026 2.387 2.385", "H 2.429 0.328 3.624", "H 1.271 2.458 4.131", "H -1.457 -1.479 -1.375", "H 0.773 -2.497 -2.371", "H -0.121 1.018 -2.535", "H -0.926 -2.928 -2.136", "H -2.104 -2.859 -0.822", "H 1.900 -0.794 -2.660", "H 0.087 -3.359 -3.560"], "intermediate 4": ["F 1.020 -2.005 2.532", "Si 0.729 -0.654 1.531", "F 0.922 0.388 2.864", "F 2.370 -0.530 1.125", "Si 0.028 1.153 0.088", "Si -1.191 2.810 1.207", "Ge 1.875 2.348 -0.859", "Ge -1.374 0.540 -1.755", "O -1.033 -0.854 1.726", "O -1.548 -2.094 2.352", "O 0.678 -1.959 0.068", "O -1.774 -3.021 -0.251", "O 2.048 -1.376 -2.150", "H -1.608 3.925 0.307", "H -0.400 3.425 2.310", "H -2.437 2.265 1.817", "H 2.774 1.452 -1.751", "H 2.802 2.925 0.239", "H 1.447 3.542 -1.749", "H -0.689 -0.425 -2.752", "H -2.663 -0.174 -1.276", "H -1.836 1.764 -2.585", "H -0.734 -2.476 2.742", "H -0.218 -2.314 -0.183", "H 1.183 -1.734 -0.763", "H -1.903 -2.834 0.706", "H -2.349 -2.385 -0.706", "H 2.501 -0.528 -2.010", "H 1.378 -1.176 -2.824"], "saddle 4": ["F 0.381 -1.943 -2.342", "Si 0.302 -0.340 -1.870", "F 1.904 -0.140 -2.367", "F -0.360 0.329 -3.224", "Si 0.545 1.358 -0.220", "Si 2.773 2.053 -0.048", "Ge -0.232 0.894 1.992", "Ge -0.694 3.276 -0.948", "O -2.102 -1.692 -1.525", "O -1.181 -0.666 -0.991", "O -2.811 -2.544 1.011", "O -0.222 -2.897 1.896", "O 1.692 -1.808 0.203", "H 2.935 3.101 0.999", "H 3.262 2.633 -1.329", "H 3.678 0.928 0.313", "H 0.673 -0.118 2.732", "H -1.671 0.333 2.010", "H -0.234 2.190 2.840", "H -0.545 4.473 0.020", "H -0.228 3.759 -2.342", "H -2.204 2.963 -1.057", "H -1.483 -2.370 -1.862", "H -2.649 -2.254 0.083", "H -3.142 -1.751 1.461", "H -0.121 -2.301 2.654", "H -1.156 -2.763 1.598", "H 1.906 -2.495 -0.444", "H 0.983 -2.209 0.759"], "intermediate 5": ["F -0.612 -2.632 1.416", "Si -1.211 -1.125 1.218", "F -2.780 -1.696 1.014", "F -1.614 -0.391 2.628", "Si -1.073 -0.084 -0.877", "Si 0.583 -1.049 -2.209", "Ge -0.682 2.269 -0.678", "Ge -3.190 -0.327 -1.968", "O 0.559 -0.510 1.695", "O 1.473 -0.569 0.562", "O 3.048 1.531 0.858", "O 0.996 1.874 2.622", "O 2.511 -2.971 0.932", "H 0.141 -1.086 -3.636", "H 1.855 -0.285 -2.176", "H 0.843 -2.457 -1.815", "H 0.819 2.619 -0.714", "H -1.365 3.008 -1.852", "H -1.276 2.834 0.631", "H -4.344 0.294 -1.149", "H -3.179 0.373 -3.348", "H -3.544 -1.812 -2.213", "H 0.634 0.436 2.068", "H 2.484 0.713 0.684", "H 2.926 2.087 0.074", "H 1.788 1.996 2.039", "H 0.347 2.526 2.315", "H 2.134 -2.051 0.780", "H 1.727 -3.514 1.099"]}, "run_times": ["search by a learned potential (OrbMol-v2) plus a model of solvation (29 atoms): 783 s on 32 vCPUs (Intel Xeon).", "convergence of saddles, with the descents to their ends, by B3LYP-D4 in C-PCM water, in PySCF, 9 runs (29 atoms): 440 to 2,030 s each on 16 vCPUs (AMD EPYC, Intel Xeon).", "relaxation of the lowest candidates by B3LYP-D4 in C-PCM water, in PySCF, 7 runs (29 atoms): 433 to 1,010 s each on 16 vCPUs (AMD EPYC).", "vibrations by B3LYP-D4 in C-PCM water, in PySCF, 13 runs (29 atoms): 851 to 1,579 s each on 32 vCPUs (AMD EPYC, Intel Xeon).", "def2-TZVPD single points in PySCF, in four functionals in SMD water, and in ωB97M-V also in C-PCM and a vacuum, 16 runs (29 atoms): 669 to 1,314 s each on 8 vCPUs (AMD EPYC, Intel Xeon).", "search by a learned potential (OrbMol-v2) plus a model of solvation, 3 runs (12 to 18 atoms): 114 to 329 s each on 16 vCPUs (AMD EPYC).", "relaxation of the lowest candidates by B3LYP-D4 in C-PCM water, in PySCF, 2 runs (17 to 18 atoms): 269 to 632 s each on 8 vCPUs (AMD EPYC, Intel Xeon).", "vibrations by B3LYP-D4 in C-PCM water, in PySCF, 2 runs (17 to 18 atoms): 373 to 455 s each on 16 vCPUs (AMD EPYC, Intel Xeon).", "relaxation of the lowest candidates by B3LYP-D4 in C-PCM water, in PySCF, 3 runs (3 to 12 atoms): 17 to 139 s each on 4 vCPUs (AMD EPYC).", "vibrations by B3LYP-D4 in C-PCM water, in PySCF, 3 runs (3 to 12 atoms): 7 to 170 s each on 4 vCPUs (AMD EPYC).", "search by a learned potential (OrbMol-v2) plus a model of solvation, 2 runs (3 to 4 atoms): 10 to 60 s each on 4 vCPUs (AMD EPYC).", "def2-TZVPD single points in PySCF, in four functionals in SMD water, and in ωB97M-V also in C-PCM and a vacuum, 5 runs (3 to 18 atoms): 18 to 442 s each on 4 vCPUs (AMD EPYC, Intel Xeon)."]}